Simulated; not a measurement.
{"formula": "CaMg2Rh2", "space_group": "P4/mbm", "property": "Bader charges", "method": {"name": "r²SCAN, with Bader's analysis of the density", "program": "our DFT code", "known_error": "In our tests on over 100 crystals, our DFT code's and VASP's mean charges of an element differed by 0.01 e in the median, and by about 0.3 e at most, in perchlorates, where our DFT code's match a calculation with all the electrons."}, "notes": ["A Bader charge is not an oxidation state: in a salt it's usually smaller, and in an alloy it also counts how the atoms share the space.", "Our own script averages the atoms' charges, and gives any maximum of the density on a bond between two like atoms of a non-metal or metalloid to those atoms.", "Electrons between the atoms, as in an electride, count as an atom's unless the density has a maximum there."], "values": {"mean_charges_e": {"Ca": 1.27, "Mg": 1.51, "Rh": -2.14}, "mean_basin_volumes_Å3": {"Ca": 13.8, "Mg": 5.9, "Rh": 31.4}}, "structure": {"cell": {"a": 7.618, "c": 3.047}, "sites": [["Ca", "2a", 0, 0, 0], ["Mg", "4g", 0.1288, 0.6288, 0], ["Rh", "4h", 0.3348, 0.8348, 0.5]], "relaxed_in": "r²SCAN", "starting_structure": "a calculated one from the Alexandria database"}, "ground_state": {"method": "r²SCAN", "program": "our DFT code", "energy_above_hull_meV_per_atom": 73, "magnetic_order": "none"}, "run_times": {"this_property": ["Our DFT code, r²SCAN single point with Bader charges (10 atoms, 500 k-points): 21 s on 4 vCPUs (AMD EPYC)."]}}